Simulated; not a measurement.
{"step": "SiClF3* → SiF3* + Cl*", "face": "IrSi(011)", "about": "Part of a network of reactions for the thermal atomic layer deposition of IrSi on itself. The slab was cut from the crystal at rev-vdW-DF2's lattice (a = 5.556, b = 3.295, c = 6.265 Å), and is 7.4 Å thick, with its lowest 50% of atoms held and Si outermost. In rev-vdW-DF2 it had the lowest surface energy, by only 1 to 3%, of 38 endings of 9 low-index faces that aren't polar, each in its smallest cell, at chemical potentials midway between those of the film's equilibria with its two neighbouring solids. In rev-vdW-DF2's tests of this slab with Cl, CO and an adatom, a finer k-mesh than the energies' moved an energy of adsorption by up to 0.03 eV (1.6%), and more held layers by 0.07 eV (4.1%), where the percentages are of those energies' mean size.", "method": "Plane-wave PAW DFT in our DFT code. rev-vdW-DF2 made the structures and vibrations, from starts that learned potentials proposed, and r²SCAN+rVV10, optB88-vdW and RPBE are single points on those structures. optB88-vdW is close kin to rev-vdW-DF2, so their agreement shows little, and RPBE has no dispersion, so it binds large fragments too weakly. A star marks what is adsorbed. Each fragment is alone in its cell on a clean face, where a film that grows is crowded and rough. Energies are electronic, with no zero-point energy unless they say so. The slab is Ir48Si48, with its lowest 48 atoms held, in a cell of 1.57 nm² by 25 Å, with a dipole correction. Its k-mesh is 2×2 shifted for structures and 2×2 shifted for energies, which are extrapolated from a Gaussian smearing of 0.2 eV. Each energy had a search for lower electronic states. rev-vdW-DF2's also tested for a magnet, and the other methods have spin only where it found one. Wavenumbers are with the slab held still, so by the reduced mass the stretch of a bond to one of its atoms is too low, by up to about half where that atom is much the lighter. Reactants and products are each at their lowest found, and apart, from runs that aren't among those timed here. For a metal complex that any cycle doses, a whole silane, H2, O2, O3 and N2O, that is only among the forms in which it lands from the gas. Free molecules and solids were relaxed in rev-vdW-DF2 too, in cells and meshes of their own, and each method has one cutoff for them and the slab. Atoms count as bonded within 1.22 times the sum of their covalent radii plus 0.1 Å, and hollows of different stacking aren't told apart.", "search": "The learned potential PET-MAD began 18 scans and 40 guesses with the bonds half made, and refined the lowest, which it also tried at 24 other places. Another learned potential climbed from 32 copies of the lowest tops. DFT tried 4 of the lowest paths, and a lower one may exist. Moves between sites and conformers are taken to be faster than the step. One calculator jumped between all these structures, which is the likely cause of any warning on its trajectory's energy.", "known_errors": ["Against 15 barriers of small molecules on Ru, Rh, Ir and NiAl, derived from measurements (three are those of functionals that match molecular beams, one of them RPBE), the mean absolute error was 0.41 eV (46% of the mean size) in rev-vdW-DF2, 0.50 (55%) in r²SCAN+rVV10, 0.35 (39%) in optB88-vdW and 0.16 (18%) in RPBE. On average rev-vdW-DF2 put the 7 from the gas 0.56 eV (77%) too low, the 5 splittings on the surface 0.29 eV (31%) too low and the 3 recombinations 0.28 eV (22%) too high. In rev-vdW-DF2, 29 differences between them of over 0.2 eV (0.87 on average) were 58% off, and 86% had the right sign. So rev-vdW-DF2 missed our pass mark (0.2 eV and 25%, with differences under 50% off and 85% right in sign). RPBE met it. Trends between faces are barely tested. No measured case had a halogen, a precursor or a large ligand, or was on Mo or a silicide.", "A random 162 steps were searched again on PET-MAD alone, about three times as hard and from another seed. In rev-vdW-DF2 its top was over 0.1 eV lower (about 14% of a typical barrier) in 24, and that much higher in 11. Only 10 of the lower ones were converged saddles that lead to the products, and those were at most 0.5 eV lower.", "As a test of the program alone, VASP made r²SCAN+rVV10 single points on the same structures for 1099 steps of smaller fragments without spin. Its barriers differed from our DFT code's by a mean 0.004 eV (0.6% of their mean size), and by at most 0.03."], "outcome": "The top is a saddle that was converged on DFT's forces, with a negative curvature along its mode. DFT relaxations from its two sides gave the structures before and after it. Those could stop at 0.05 eV/Å, so either may be a shelf and no true minimum.", "top_above_the_reactants_eV": {"rev-vdW-DF2": 0.58, "r²SCAN+rVV10": 0.54, "optB88-vdW": 0.64, "RPBE": 0.89, "range": "0.35 eV, 53% of their mean size (0.10 eV without RPBE)"}, "top_above_the_free_molecule_eV": {"rev-vdW-DF2": 0.27, "r²SCAN+rVV10": 0.14, "optB88-vdW": 0.25, "RPBE": 1.05, "range": "0.91 eV, 213% of their mean size (0.13 eV without RPBE)", "signs": "agree"}, "reaction_energy_eV": {"rev-vdW-DF2": -1.5, "r²SCAN+rVV10": -1.72, "optB88-vdW": -1.42, "RPBE": -1.2, "range": "0.52 eV, 36% of their mean size (0.30 eV without RPBE)", "signs": "agree"}, "rates": {"about": "By transition-state theory, at kT/h over the highest in free energy of the top and the two sides, with no tunnelling, diffusion or count of equivalent paths. Where two fragments meet, a constant is per site, and is to be multiplied by both coverages. The adsorbate's atoms vibrate harmonically on a rigid slab, with imaginary modes and those under 50 cm⁻¹ raised to that, which understates the entropy of what is loosely bound.", "°C": [200, 300, 400], "forward": {"rev-vdW-DF2_zero_point_change_to_the_top_eV": -0.03, "rev-vdW-DF2_prefactor_over_the_top_at_300_°C_per_s": "7.3e+11", "log10_rate_constant_per_s": {"rev-vdW-DF2": [6.0, 7.0, 7.8], "r²SCAN+rVV10": [6.4, 7.3, 8.0], "optB88-vdW": [5.3, 6.4, 7.3], "RPBE": [2.7, 4.3, 5.4], "range": [3.7, 3.0, 2.6], "range_without_RPBE": [1.1, 0.9, 0.7]}}, "backward": {"rev-vdW-DF2_zero_point_change_to_the_top_eV": -0.01, "rev-vdW-DF2_prefactor_over_the_top_at_300_°C_per_s": "3.3e+12", "log10_rate_constant_per_s": {"rev-vdW-DF2": [-9.5, -5.7, -2.9], "r²SCAN+rVV10": [-11.5, -7.3, -4.4], "optB88-vdW": [-9.4, -5.6, -2.9], "RPBE": [-9.7, -5.8, -3.1], "range": [2.1, 1.7, 1.5], "range_without_RPBE": [2.1, 1.7, 1.5]}}, "from_the_gas": {"about": "Of an ideal gas that is trapped at every collision, and then either leaves or takes this step, on 15 sites a nm².", "collisions_per_site_and_s_at_10_Pa": [7400.0, 6700.0, 6200.0], "log10_chance_per_collision": {"rev-vdW-DF2": [-7.0, -6.3, -5.8], "r²SCAN+rVV10": [-5.6, -5.2, -4.8], "optB88-vdW": [-6.7, -6.1, -5.6], "RPBE": [-15.3, -13.2, -11.6], "range": [9.7, 8.0, 6.8], "range_without_RPBE": [1.4, 1.1, 1.0]}}}, "in_rev-vdW-DF2": {"apart": {"SiClF3*": "no bond to the slab", "Cl*": "Cl to 1 Si", "SiF3*": "Si to 1 Ir"}, "along_the_path": {"before": {"eV_against_the_top_on_the_structures_mesh": -0.54, "parting_Si2–Cl5_Å": 2.02, "bonded": "no bond to the slab"}, "top": {"eV_against_the_top_on_the_structures_mesh": 0.0, "parting_Si2–Cl5_Å": 2.17, "bonded": "Cl to 1 Si"}, "after": {"eV_against_the_top_on_the_structures_mesh": -1.99, "parting_Si2–Cl5_Å": 3.63, "bonded": "Si to 1 Ir; Cl to 1 Si"}}, "at_the_top": {"bonds_to_the_slab_Å": {"Cl5–Si(s)": [2.43]}, "own_bonds_Å": {"F1–Si2": 1.61, "Si2–F3": 1.6, "Si2–F4": 1.59, "Si2–Cl5": 2.17}, "bader_charge_e": -0.27, "bader_charges_e": {"F1": -0.83, "Si2": 3.0, "F3": -0.87, "F4": -0.87, "Cl5": -0.7}, "work_function_eV": {"clean": 4.95, "with_it": 5.16}, "largest_move_of_a_slab_atom_Å": 0.15, "wavenumbers_cm-1": "110i 24 45 58 78 102 169 198 260 296 369 432 747 831 920", "structure_Å": "F1 0.00 0.00 4.00; Si2 0.03 -0.14 2.40; F3 -0.91 -1.43 2.29; F4 -0.48 1.32 2.01; Cl5 2.20 -0.35 2.44; Si(s) 2.41 -0.20 0.03"}}, "notes": ["SiClF3* is taken as it lands from the gas, with no full bond from its Si to the slab. A form with one may be much lower, and may be the one in which it lands on another face.", "In RPBE the reactant lies above the free molecule at this structure, so that method's rates here mean little."], "run_times": ["a search for a fragment's poses with the learned potential PET-MAD (101 atoms): 517 s on 16 vCPUs (Intel Xeon).", "a search for a step's saddles with the learned potential PET-MAD (101 atoms): 1,510 s on 16 vCPUs (AMD EPYC).", "rev-vdW-DF2 search for a saddle and its ends in our DFT code, with the learned potential PET-MAD choosing the steps, 2 runs (101 atoms): 581 to 1,403 s each on 16 vCPUs (AMD EPYC).", "rev-vdW-DF2 relaxation of a slab in our DFT code (96 atoms): 55 s on 16 vCPUs (AMD EPYC).", "rev-vdW-DF2 single point on a slab in our DFT code, with a search for lower electronic states, 3 runs (96 to 101 atoms): 29 to 266 s each on 16 vCPUs (AMD EPYC).", "r²SCAN+rVV10 single point on a slab in our DFT code, with a search for lower electronic states, 2 runs (96 to 101 atoms): 116 to 156 s each on 16 vCPUs (AMD EPYC).", "optB88-vdW single point on a slab in our DFT code, with a search for lower electronic states, 2 runs (96 to 101 atoms): 31 to 39 s each on 16 vCPUs (AMD EPYC).", "RPBE single point on a slab in our DFT code, with a search for lower electronic states, 2 runs (96 to 101 atoms): 21 to 46 s each on 16 vCPUs (AMD EPYC).", "searches for saddles and their ends with a learned potential, and not DFT (101 atoms): 7 s on one shared H100.", "rev-vdW-DF2 force constants of an adsorbate by finite differences in our DFT code (101 atoms): 698 s on 16 vCPUs (AMD EPYC)."]}